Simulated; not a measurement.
{"formula": "Ag3AuI8", "space_group": "C2/m", "property": "electric field gradients and quadrupole couplings", "method": {"name": "r²SCAN+rVV10", "program": "dft", "known_error": "These runs use's own PAW data, which differ from the ground state's."}, "notes": ["The gradients are for atoms at rest. Vzz is the tensor's principal value of largest size. A coupling is the size of eQVzz/h, for the isotope's tabulated quadrupole moment Q (Stone, IAEA, INDC(NDS)-0833, 2021). A site's number counts its element's sites in the structure's order.", "Spin–orbit coupling is left out, which can move the gradients at and beside Au and I. In our tests it moved some heavy elements' by next to nothing, and Bi's in Bi₂Se₃ by over half."], "caution": "The crystal's structure or ground state is in some doubt; see the notes after the results.", "values": {"sites": {"Ag1": {"Vzz_1e21_V_per_m2": 2.75, "asymmetry": 0.57}, "Ag2": {"Vzz_1e21_V_per_m2": 2.48, "asymmetry": 0.19}, "Au": {"Vzz_1e21_V_per_m2": 3.61, "asymmetry": 0.11, "Vzz_axis": "at 89° to its shortest bond (to I)", "isotope": "197Au", "quadrupole_coupling_size_MHz": 47.7, "highest_NQR_line_MHz": 23.9}, "I1": {"Vzz_1e21_V_per_m2": -41.6, "asymmetry": 0.0, "isotope": "127I", "quadrupole_coupling_size_MHz": 693, "highest_NQR_line_MHz": 208}, "I2": {"Vzz_1e21_V_per_m2": -42.6, "asymmetry": 0.01, "isotope": "127I", "quadrupole_coupling_size_MHz": 708, "highest_NQR_line_MHz": 213}, "I3": {"Vzz_1e21_V_per_m2": 65.9, "asymmetry": 0.55, "isotope": "127I", "quadrupole_coupling_size_MHz": 1096, "highest_NQR_line_MHz": 312}}}, "structure": {"cell": {"a": 15.29, "b": 8.041, "c": 7.574, "beta": 118.48}, "sites": [["Ag", "2a", 0, 0, 0], ["Ag", "4f", 0.25, 0.25, 0.5], ["Au", "2b", 0, 0.5, 0], ["I", "4i", 0.2444, 0, 0.237], ["I", "4i", 0.2324, 0, 0.7391], ["I", "8j", -0.0029, 0.2676, 0.2483]], "relaxed_in": "r²SCAN+rVV10", "starting_structure": "a calculated one from the Alexandria database"}, "ground_state": {"method": "r²SCAN+rVV10", "program": "dft", "energy_above_hull_meV_per_atom": 20, "magnetic_order": "none"}, "notes_on_the_results": {"notes": ["By Löwdin's projections in the DFT code, Au's d orbitals hold 9.55 electrons, and dxy + dx²−y² − (dxz + dyz)/2 − dz² is −0.37, with z along the axis of Vzz. These counts move charge from anions to cations, so they compare only between sites with like neighbours, and to about 0.03 electron. A positive imbalance makes Vzz more positive, but uneven p orbitals, which aren't counted, often outweigh it.", "The gradient at Au is less sure than the known error says. Those of linear gold(I) were 11 to 38% too small, and those of square-planar gold(III) up to 1.9 mm/s off, most of all where the measured one is near zero.", "At Ag1, Ag2, I1, I2 and I3, a coarser mesh of k-points may change the gradient by up to a quarter, or by 0.04 × 10²¹ V/m² where it is small.", "The remaining notes are on the crystal's structure and ground state.", "In our runs, under 1% of the halogen-rich crystals that began from a measured structure were metals without moments. So the real crystal may distort, split its valences or take moments, and have a gap, though HSE06 seldom opened one in such a metal's own structure."]}, "run_times": {"this_property": ["r²SCAN+rVV10 single point with electric field gradients (12 atoms, 448 k-points): 59 s on 16 vCPUs (Intel Xeon).", "r²SCAN+rVV10 single point with electric field gradients on a coarser k-mesh as a check (12 atoms, 245 k-points): 82 s on 4 vCPUs (Intel Xeon).", "r²SCAN+rVV10 single point (12 atoms, 245 k-points): 41 s on 16 vCPUs (Intel Xeon).", "Together these used 32 vCPU-minutes."]}}